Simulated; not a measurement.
{"formula": "Li3PO4", "space_group": "Pmn2_1", "property": "point defect", "of": {"defect": "O vacancy", "site": ["O", "2a", 0, 0.8198, 0.8285]}, "method": {"name": "r²SCAN supercell at one k-point, searched from several starting structures in PBEsol, corrected for its size, and set against HSE06's band edges", "program": "VASP 6.6.1, with our DFT code for the band edges and the permittivity, and pydefect 0.10.1 for the correction", "known_error": "Seven anion vacancies' levels were 0.6 eV from measured ones on average; formation energies were 0.5 eV off for Schottky and Frenkel pairs, nearly all in halides, and a like calculation of neutral oxygen vacancies was 0.8 eV off."}, "notes": ["The remaining notes are on the crystal's structure and ground state.", "The gap in r²SCAN is typically 20 to 30% too narrow, by our tests."], "caution": "Some of these results are doubtful; see the notes after them.", "structure": {"cell": {"a": 6.086, "b": 5.213, "c": 4.83}, "sites": [["Li", "2a", 0, 0.1581, 0], ["Li", "4b", 0.2473, 0.3272, 0.5009], ["P", "2a", 0, 0.8254, 0.509], ["O", "2a", 0, 0.1065, 0.4072], ["O", "2a", 0, 0.8198, 0.8285], ["O", "4b", 0.2082, 0.6865, 0.4026]], "relaxed_in": "r²SCAN", "starting_structure": "a measured one from the Crystallography Open Database"}, "values": {"host_band_gap_eV": 8.01, "stable_charges": [2, 1, 0], "further_charges_may_be_stable": true, "transition_levels": [{"charges": "+2/+1", "above_valence_band_eV": 2.46, "below_conduction_band_eV": 5.55}, {"charges": "+1/0", "above_valence_band_eV": 2.71, "below_conduction_band_eV": 5.3}], "formation_energy_with_fermi_level_at_valence_band_top_eV": {"+2": -4.15, "+1": -1.69, "0": 1.02}, "formation_energy_with_fermi_level_in_mid_gap_eV": 1.02, "growth_for_these_energies": {"favours_the_defect": "most", "chemical_potentials_from_elements_at_0_K_eV": {"O": -4.38}, "in_equilibrium_with": ["solid Li₃P from the Materials Project"]}, "opposite_growth": {"chemical_potentials_from_elements_at_0_K_eV": {"O": -1.1}, "in_equilibrium_with": ["O₂ gas at 1000 K and 1 bar"], "adds_to_formation_energy_eV": 3.28}, "unpaired_electrons": {"+2": 0, "+1": 1, "0": 0}, "capture_of_a_carrier": {"charge_before": 1, "captures": "electron", "zero_phonon_line_eV": 5.3, "relaxation_energy_eV": 1.77, "mean_phonon_energy_meV": 81, "huang_rhys_factor": 21.9, "classical_barrier_to_nonradiative_capture_eV": 1.76, "emission_peak_if_radiative_eV": 3.53, "emission_width_at_300_K_eV": 0.93}}, "ground_state": {"method": "r²SCAN", "program": "our DFT code", "energy_above_hull_meV_per_atom": 0, "magnetic_order": "none"}, "notes_on_the_results": {"notes": ["Charges from +2 to 0 were calculated, in a supercell of 128 atoms whose images lie 11.4 Å apart. There, at one mean-value k-point, away from Γ, VASP relaxed eight defect structures with PBEsol, and then, with r²SCAN, the best at each charge that the defect held. A relaxation stops, often at its first step in the second functional, once it is predicted to gain under 4 meV more in the first or 8 meV in the second, and that gain is counted. One that runs out of steps may have up to 50 meV left. The size correction (after Kumagai and Oba) uses a static permittivity of 5.0 to 5.7 by axis. Of three sites it is on the one that is lowest at a charge of +2, by 0.94 and 1.14 eV in PBEsol. Its other charges were started only there, and on another site its levels may differ.", "Aligned by the mean electrostatic potential, HSE06's valence-band top lies 0.87 eV below r²SCAN's, and its conduction-band bottom 0.32 eV above r²SCAN's, whose gap is 6.82 eV with the supercell's settings. Unless it is said below, a deep level stays put while those edges move, so its depth changes by that edge's shift.", "At a charge of +2, one P atom nearby moves 1.1 Å away from the site, and then has 4 O at 1.51 to 1.73 Å. At a charge of +1, with one unpaired electron and 92% of the atoms' spin on one P and three O, its nearest P (at first 1.54 Å away) moves about 0.05 Å outwards. At a charge of 0, its nearest P (at first 1.54 Å away) moves about 0.2 Å inwards.", "At a charge of +1 the defect can capture an electron from the conduction-band bottom, which frees 5.30 eV. The atoms then move, by 2.1 amu^½ Å in mass-weighted distance, and give 1.77 eV to phonons, so the emission peaks at 3.53 eV. Of that relaxation, 0.42 eV is the correction for the cell's size, mostly for the ions' polarisation beyond it. The motion and its forces are only those within the cell. By the forces that set off that motion, the phonons' mean energy is 81 meV, and so the Huang–Rhys factor is 22. That makes the band 0.89 eV wide at half its height in the cold, and 0.93 eV at 300 K. The two states' parabolas cross 1.8 eV up, which is the classical barrier to capture without light. Any error in HSE06's gap passes into these energies. Stiff modes rule the phonons' mean energy, so the Huang–Rhys factor is a lower bound. In our tests in GaN, this method's emission peaks were 0.15 to 0.9 eV too low.", "No run was made at a negative charge, since the search stops where PBEsol shows no level of the defect's own for more electrons, so such a state isn't ruled out.", "O₂ is taken as no richer than at 1000 K and 1 bar, and all else is at 0 K. With the Fermi level less than 2.08 eV above the valence-band top its energy is below zero, so it would form until it had pushed the Fermi level back.", "Only the nearest neighbours are listed, so longer bonds may be left out. HSE06 often makes so wide a gap too narrow, by a few tenths of an eV or, in the widest, by over 2 eV, so levels may lie further from one edge or both than is given, and one just inside the true gap may be missed. The edges' error also passes into the formation energies of charged states, and of those with a shallow or localised carrier."]}, "run_times": {"this_property": ["Our DFT code, r²SCAN single point (16 atoms, 72 k-points): 5 s on 4 vCPUs (AMD EPYC 9R45).", "Our DFT code, HSE06 single point with band energies (16 atoms, 36 k-points, bands at 4 k-points): 35 s on 16 vCPUs (AMD EPYC).", "Our DFT code, r²SCAN single point with band energies (16 atoms, 108 k-points, bands at 4 k-points): 9 s on 4 vCPUs (AMD EPYC).", "Our DFT code, r²SCAN DFPT Γ-point phonons, permittivity and Born charges with their ground state (16 atoms, 72 k-points, further k-points of its own for the field's response): 23 s on 16 vCPUs (AMD EPYC).", "pydefect, finite-size charge corrections, 9 runs: 2 to 3 s each on 4 vCPUs, summing to 22 s.", "Its runs, timed or not, include those on the perfect crystal, and any on an element, but not those behind its hull of competing phases."]}}